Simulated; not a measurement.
{"material": "amorphous Nb₅₁Ti₂₇La₂₂ oxide", "family": "optical oxide films and glasses", "design": {"base": "Nb", "second": "Ti", "second_percent": 27, "third": "La", "third_percent": 22, "fourth": null, "fourth_percent": 0}, "nominal_atomic_percent": {"La": 7.0, "Nb": 16.22, "O": 68.2, "Ti": 8.59}, "method": "One cell of this glass, which learned potentials quenched from the melt and DFT then relaxed. One cell's values scatter about the glass's. Springs kept the hot anions from pairing. So fast a quench leaves more disorder than a real glass has, and the composition may really crystallise or unmix. VASP then calculated the cells in r²SCAN+rVV10 at one k-point, without spin. A cell counts as relaxed if no force is over 0.15 eV/Å. A learned potential proposes how the ions follow a strain or a field, and directions in which it slides are pinned. That can leave one cell's modulus a fifth too high. The moduli are Voigt's averages, an upper bound. Neighbours are counted within 1.32 times the cation's usual distance to its three nearest anions, and their means are over the cations. The mean bond length averages each kind of bond's median. The formation energy is from the elements' crystals and molecules, whose runs had their own cutoff and k-meshes, with no correction. The electrons' responses are plain r²SCAN's. The spectrum is of independent electrons on a finer mesh, with the empty bands raised by HSE06's shift. Tauc's line is fitted where α is 30,000 to 200,000 per cm, and no gap is given where it ends well below the cells' lowest transitions. The index is at 633 nm, from ε∞ in a finite field, with that spectrum's dispersion.", "check_against_measurements": {"summary": "Against measurements on dense films and bulk glasses of oxides and oxynitrides, this method's mean error, and its root-mean-square error in a change, were: density 1% low and 5% (45 cases); Young's modulus 18% low and 21% (29 cases); index 1% high and 3% (34 cases); dielectric constant κ 3% low and 37% (76 cases); Tauc gap 13% low and 23% (31 cases, and 1 with no value). Over amorphous materials of all sorts, they were 1% high and 2% for 50 bond lengths, and 1% high and 13% for 53 coordination numbers. No formation energy or thermal conductivity was compared.", "properties": {"density": {"bar": "met", "least_change_taken_as_resolved": "12%"}, "Young's modulus": {"bar": "missed, with an error in a change of 21% (23% among films), against a bar of 11% and 64% for predicting no change", "least_change_taken_as_resolved": "26%"}, "refractive index": {"bar": "missed, with an error in a change of 4.1% among films, against a bar of 3.5% and 19% for predicting no change", "least_change_taken_as_resolved": "7%"}, "dielectric constant κ": {"bar": "missed, with an error in a change of 37% (45% among films), against a bar of 15% and 90% for predicting no change", "least_change_taken_as_resolved": "57%"}, "Tauc gap": {"bar": "missed, with an error in a change of 23%, against a bar of 9% and 39% for predicting no change", "least_change_taken_as_resolved": "26%"}, "mean bond length": {"bar": "missed, with an error in a change of 2.7% among films, against a bar of 2% and 22% for predicting no change", "least_change_taken_as_resolved": "4%"}, "mean coordination number": {"bar": "missed, with an error in a change of 13% (15% among films), against a bar of 10% and 69% for predicting no change", "least_change_taken_as_resolved": "17%"}}}, "atoms_in_the_cell": {"La": 7, "Nb": 17, "O": 71, "Ti": 9}, "density_g_per_cm3": 4.852, "youngs_modulus_gpa": 98.8, "mean_coordination": 6.242, "mean_bond_length_angstrom": 2.123, "formation_energy_ev_per_atom": -3.187, "static_dielectric_constant": 25.902, "refractive_index": 2.21, "tauc_gap_ev": 4.274, "bulk_modulus_gpa": 95.291, "shear_modulus_gpa": 37.221, "electronic_dielectric_constant": 4.646, "hse06_gap_between_levels_at_gamma_ev": 4.244, "failures": [], "structure_from_the_learned_potential": {"cubic_cell_side_angstrom": 11.211, "positions_angstrom": {"La": [[9.744, 2.695, 7.746], [3.755, 10.323, 4.224], [6.168, 2.215, 10.242], [0.275, 4.531, 2.862], [0.875, 10.817, 8.391], [7.711, 5.664, 8.527], [10.09, 7.976, 0.684]], "Nb": [[9.787, 1.214, 2.612], [11.019, 6.598, 8.306], [9.548, 0.027, 10.725], [0.735, 1.667, 5.582], [4.714, 8.814, 0.874], [1.584, 10.801, 0.702], [3.851, 4.884, 4.035], [5.882, 7.173, 5.098], [4.255, 5.223, 7.443], [6.556, 11.193, 6.87], [2.503, 2.892, 10.957], [3.009, 2.097, 3.116], [6.51, 3.132, 6.219], [8.975, 8.788, 8.003], [8.463, 4.12, 0.587], [0.163, 9.461, 3.883], [9.439, 7.286, 4.78]], "O": [[5.961, 6.389, 6.765], [9.87, 8.049, 3.108], [4.648, 1.121, 3.232], [8.713, 10.031, 1.094], [3.132, 3.833, 7.659], [1.199, 6.46, 9.548], [1.325, 3.836, 10.146], [6.404, 0.115, 8.939], [5.474, 9.545, 7.505], [10.738, 0.729, 1.102], [4.625, 8.664, 9.766], [4.252, 5.867, 9.498], [0.049, 3.265, 6.041], [5.838, 1.127, 1.072], [6.254, 9.839, 11.18], [7.265, 8.03, 8.783], [5.133, 1.659, 6.967], [7.822, 1.05, 2.686], [2.965, 7.409, 0.354], [6.64, 5.019, 10.662], [11.057, 2.062, 3.718], [9.694, 3.202, 1.734], [4.539, 3.475, 2.912], [10.014, 10.808, 3.491], [5.871, 10.889, 5.251], [3.389, 7.178, 7.696], [4.87, 4.116, 5.693], [4.476, 8.299, 5.104], [0.897, 9.241, 1.987], [5.514, 5.941, 3.774], [2.206, 8.928, 9.173], [5.792, 4.12, 8.071], [10.58, 8.693, 5.421], [9.619, 7.218, 9.511], [9.088, 7.141, 6.905], [10.716, 0.704, 6.542], [0.12, 10.014, 10.782], [0.85, 6.817, 6.677], [10.245, 4.978, 8.189], [4.164, 3.936, 0.226], [1.745, 1.055, 10.732], [3.206, 10.095, 0.311], [2.895, 5.955, 2.812], [2.659, 1.424, 4.831], [8.124, 1.097, 11.145], [2.223, 0.496, 2.304], [8.147, 10.061, 6.888], [7.651, 1.615, 6.912], [6.741, 2.741, 4.416], [3.326, 5.931, 5.633], [0.59, 6.575, 1.655], [10.048, 5.626, 4.407], [3.612, 8.708, 2.435], [10.834, 8.851, 8.046], [8.571, 3.561, 10.001], [1.973, 3.005, 1.618], [6.919, 3.481, 1.509], [3.384, 11.122, 8.239], [1.673, 7.976, 4.145], [7.585, 7.783, 4.637], [1.139, 10.747, 4.679], [9.052, 5.799, 0.886], [3.856, 2.149, 9.599], [1.774, 1.586, 7.299], [2.538, 9.323, 6.487], [5.464, 7.111, 0.863], [5.864, 9.763, 2.317], [8.735, 9.918, 9.61], [2.257, 3.754, 4.085], [7.989, 4.163, 6.633], [10.353, 1.012, 9.359]], "Ti": [[6.174, 2.195, 2.661], [3.512, 1.835, 7.842], [6.266, 9.472, 9.354], [7.043, 10.831, 1.423], [3.68, 9.363, 7.987], [2.092, 7.484, 2.145], [5.018, 5.518, 11.129], [2.311, 7.545, 5.946], [2.815, 7.308, 9.695]]}}, "structure_relaxed_by_dft": {"cubic_cell_side_angstrom": 11.212, "positions_angstrom": {"La": [[9.748, 2.697, 7.746], [3.724, 10.327, 4.218], [6.165, 2.21, 10.242], [0.256, 4.523, 2.855], [0.9, 10.821, 8.39], [7.715, 5.66, 8.51], [10.107, 7.959, 0.695]], "Nb": [[9.78, 1.219, 2.592], [11.03, 6.614, 8.305], [9.556, 0.018, 10.72], [0.718, 1.632, 5.569], [4.715, 8.816, 0.864], [1.581, 10.792, 0.707], [3.868, 4.869, 4.058], [5.874, 7.193, 5.101], [4.249, 5.235, 7.451], [6.555, 11.193, 6.878], [2.511, 2.899, 10.947], [2.999, 2.102, 3.111], [6.51, 3.132, 6.226], [8.976, 8.792, 8.01], [8.46, 4.1, 0.562], [0.129, 9.475, 3.877], [9.43, 7.294, 4.795]], "O": [[5.962, 6.379, 6.761], [9.87, 8.072, 3.114], [4.633, 1.106, 3.214], [8.717, 10.02, 1.083], [3.123, 3.855, 7.671], [1.199, 6.497, 9.563], [1.345, 3.858, 10.133], [6.379, 0.118, 8.943], [5.49, 9.534, 7.51], [10.751, 0.701, 1.105], [4.64, 8.644, 9.776], [4.263, 5.873, 9.506], [0.027, 3.243, 6.001], [5.854, 1.109, 1.066], [6.243, 9.85, 11.186], [7.262, 8.022, 8.77], [5.138, 1.676, 6.963], [7.807, 1.038, 2.695], [2.957, 7.426, 0.362], [6.657, 5.006, 10.661], [11.082, 2.039, 3.689], [9.69, 3.183, 1.731], [4.545, 3.469, 2.913], [9.989, 10.816, 3.496], [5.842, 10.898, 5.269], [3.393, 7.189, 7.707], [4.862, 4.12, 5.694], [4.432, 8.294, 5.126], [0.901, 9.254, 1.993], [5.533, 5.94, 3.789], [2.23, 8.953, 9.182], [5.793, 4.122, 8.074], [10.594, 8.688, 5.429], [9.618, 7.243, 9.504], [9.094, 7.146, 6.898], [10.707, 0.684, 6.561], [0.118, 10.007, 10.775], [0.856, 6.822, 6.676], [10.248, 4.991, 8.189], [4.185, 3.924, 0.225], [1.745, 1.059, 10.747], [3.22, 10.098, 0.31], [2.931, 5.974, 2.832], [2.653, 1.431, 4.83], [8.181, 1.139, 11.168], [2.204, 0.493, 2.303], [8.147, 10.063, 6.89], [7.654, 1.616, 6.937], [6.728, 2.72, 4.425], [3.324, 5.939, 5.641], [0.597, 6.579, 1.684], [10.033, 5.64, 4.385], [3.618, 8.716, 2.441], [10.837, 8.853, 8.046], [8.574, 3.55, 9.971], [1.979, 3.006, 1.608], [6.917, 3.467, 1.5], [3.41, 11.131, 8.218], [1.679, 8.0, 4.153], [7.578, 7.813, 4.658], [1.115, 10.762, 4.683], [9.066, 5.773, 0.865], [3.849, 2.148, 9.586], [1.77, 1.591, 7.286], [2.519, 9.34, 6.502], [5.464, 7.108, 0.858], [5.872, 9.741, 2.328], [8.692, 9.926, 9.607], [2.26, 3.761, 4.072], [7.992, 4.165, 6.625], [10.364, 1.0, 9.356]], "Ti": [[6.167, 2.191, 2.661], [3.51, 1.835, 7.828], [6.274, 9.468, 9.361], [7.047, 10.807, 1.447], [3.689, 9.358, 7.98], [2.115, 7.48, 2.183], [5.039, 5.508, 11.129], [2.319, 7.56, 5.94], [2.83, 7.325, 9.71]]}}, "run_times": ["melt and quench on the learned potential PET-MAD-S 1.6 (with VASP's single points, to correct its pressure), 6 runs (98 to 104 atoms): 8,110 to 8,867 s each on 4 vCPUs (AMD EPYC).", "r²SCAN+rVV10 relaxation in VASP, 6 runs (98 to 104 atoms): 389 to 2,774 s each on 16 vCPUs (AMD EPYC, Intel Xeon).", "r²SCAN response to a field in VASP, 4 runs (98 to 104 atoms): 3,684 to 5,912 s each on 16 vCPUs (AMD EPYC, Intel Xeon).", "r²SCAN response to a field in VASP (again, by damped steps, as the Born charges had missed their sum rule), 4 runs (98 to 104 atoms): 3,145 to 7,199 s each on 16 vCPUs (AMD EPYC, Intel Xeon).", "r²SCAN+rVV10 force constants in VASP, 4 runs (98 to 104 atoms): 823 to 1,535 s each on 16 vCPUs (AMD EPYC, Intel Xeon).", "r²SCAN+rVV10 elastic constants in VASP, 5 runs (98 to 104 atoms): 1,203 to 3,418 s each on 16 vCPUs (AMD EPYC, Intel Xeon).", "HSE06 levels in VASP, 4 runs (98 to 104 atoms): 333 to 599 s each on 16 vCPUs (AMD EPYC, Intel Xeon).", "r²SCAN optical spectrum in VASP, 4 runs (98 to 104 atoms): 897 to 1,058 s each on 16 vCPUs (AMD EPYC, Intel Xeon).", "r²SCAN+rVV10 elastic constants in VASP, with no result: 1,438 s on 16 vCPUs (Intel Xeon)."]}